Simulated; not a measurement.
{"formula": "RbK3Ag2Sb2", "space_group": "Pm", "property": "relaxed structure and formation energy", "method": {"name": "r²SCAN+rVV10", "program": "dft"}, "notes": ["A learned potential took the relaxation's first steps, and DFT finished it. No distortion of lower symmetry was looked for, except any that an order of spins or orbitals brings, so the crystal may be unstable against one.", "The values with spin–orbit coupling rest on a further run, with no atom moved. All the others leave it out.", "The hull is built from a list of measured and predicted phases of these elements, in the same method. Most of those were relaxed by a learned potential and then loosely by DFT, which in a few left the potential's cell as it was.", "In our tests the cohesive energies of 22 transition metals missed by 0.4 eV per atom on average, and a compound carries its elements' errors in proportion.", "A label such as K1 counts that element's sites, in the structure's order.", "The formation energy is relative to bcc Rb, bcc K, fcc Ag and rhombohedral Sb.", "Our list of phases has no other structure of this formula, so none was compared.", "The gap in r²SCAN+rVV10 is typically 20 to 30% too narrow, by our tests."], "values": {"formation_energy_eV_per_atom": -0.475, "energy_above_hull_meV_per_atom": 3, "cohesive_energy_eV_per_atom": 2.42, "band_gap_eV": 1.39, "gap_is_direct": false, "least_direct_gap_eV": 1.55, "density_g_per_cm3": 4.01, "volume_Å3_per_atom": 34.23, "magnetic_order": "none", "formation_energy_with_spin_orbit_eV_per_atom": -0.474, "band_gap_with_spin_orbit_eV": 1.37, "least_direct_gap_with_spin_orbit_eV": 1.52, "dimensions_of_bonding": 3, "is_polar": true, "nearest_neighbours_Å": {"Ag–Sb": 2.69, "K–Sb": 3.55, "K–K": 3.6, "Rb–K": 3.62}, "neighbours": {"Rb": "6 K at 3.62 to 4.35 Å, 4 Sb (1 at 3.65, 1 at 3.71 and 2 at 3.75 Å) and 4 Ag (2 at 3.80 and 2 at 3.85 Å)", "K1": "4 Sb (1 at 3.55, 1 at 3.61 and 2 at 3.63 Å), 2 Rb at 3.62 and 4.35 Å, 4 Ag (2 at 3.80 and 2 at 4.12 Å) and 4 K (2 at 3.93 and 2 at 3.98 Å)", "K2": "4 K (1 at 3.60, 2 at 3.98 and 1 at 4.36 Å), 4 Sb (1 at 3.64 and 3 at 3.74 Å), 4 Ag (2 at 3.75 and 2 at 3.89 Å) and 2 Rb at 3.92 Å", "K3": "4 Sb (1 at 3.55, 2 at 3.62 and 1 at 3.63 Å), 4 K (1 at 3.60, 2 at 3.93 and 1 at 4.36 Å), 4 Ag (2 at 3.78 and 2 at 4.12 Å) and 2 Rb at 3.98 Å", "Ag": "2 Sb at 2.69 Å (179° apart), 2 Ag at 3.12 and 3.13 Å, 6 K at 3.75 to 4.12 Å and 2 Rb at 3.80 and 3.85 Å", "Sb1 and Sb2": "2 Ag at 2.69 Å (71° apart), 6 K at 3.55 to 3.74 Å and 2 Rb at 3.65 to 3.75 Å"}, "lowest_mixture_of_other_formulas": [{"formula": "K2AgSb", "space_group": "Cmcm", "share_of_atoms": 0.5, "formation_energy_eV_per_atom": -0.481, "structure_is_from": "the Materials Project"}, {"formula": "RbKAgSb", "space_group": "P2_1/m", "share_of_atoms": 0.5, "formation_energy_eV_per_atom": -0.475, "structure_is_from": "OQMD"}], "energy_above_that_mixture_meV_per_atom": 3}, "structure": {"cell": {"a": 6.56, "b": 6.246, "c": 6.87, "beta": 103.38}, "sites": [["Rb", "1a", 0, 0, 0], ["K", "1a", 0.3507, 0, 0.6641], ["K", "1b", 0.0692, 0.5, 0.3552], ["K", "1b", 0.7209, 0.5, 0.6909], ["Ag", "2c", 0.5384, 0.2504, 0.1785], ["Sb", "1a", 0.7931, 0, 0.4493], ["Sb", "1b", 0.2802, 0.5, 0.9099]], "relaxed_in": "r²SCAN+rVV10", "before_relaxation": {"source": "a calculated one from the Open Quantum Materials Database", "space_group": "Pm", "cell": {"a": 6.734, "b": 6.419, "c": 6.85, "beta": 104.04}, "sites": [["Rb", "1a", 0, 0, 0], ["K", "1a", 0.3456, 0, 0.6591], ["K", "1b", 0.042, 0.5, 0.3524], ["K", "1b", 0.698, 0.5, 0.6913], ["Ag", "2c", 0.525, 0.2508, 0.1757], ["Sb", "1a", 0.7813, 0, 0.4444], ["Sb", "1b", 0.2635, 0.5, 0.9101]]}}, "notes_on_the_results": {"notes": ["The relaxed crystal is itself among the listed phases, one from OQMD.", "No moments survive from a start with parallel spins.", "The band gap is indirect, from the zone-boundary point k = (0.5, 0, −0.5) to Γ. The least direct gap lies at Γ. Here k is in the reciprocal axes of the conventional cell."], "on_the_method": {"known_error": "On compounds with a large volume per atom in our tests, it missed measured formation enthalpies by 0.06 eV per atom and volumes by 1.7% on average. Its competing phases and elements may have used any of our builds. Put on one zero, their energies agreed within 0.13 meV per atom in nine of ten, but about one magnetic run in fifty ended in another state."}}, "run_times": {"relaxation_and_ground_state": ["The learned potential PET-MAD, first guess at the structure, which DFT may not use (8 atoms): 10 s on 4 vCPUs (Intel Xeon).", "r²SCAN+rVV10 single point, 3 runs (8 atoms): from 10 s (24 k-points) to 31 s (150 k-points) on 4 vCPUs (Intel Xeon), summing to 60 s.", "r²SCAN+rVV10 relaxation (8 atoms, 36 k-points, 6 steps): 24 s on 4 vCPUs (Intel Xeon).", "r²SCAN+rVV10 single point with band energies (8 atoms, 36 k-points, bands at 100 k-points): 10 s on 16 vCPUs (AMD EPYC).", "r²SCAN+rVV10 single point with band energies (8 atoms, 36 k-points, bands at 16 k-points): 16 s on 4 vCPUs (Intel Xeon).", "r²SCAN+rVV10+SOC single point with band energies (8 atoms, 24 k-points, bands at 14 k-points): 7 s on 16 vCPUs (AMD EPYC).", "Together these used 12 vCPU-minutes."]}}